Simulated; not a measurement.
{"series": "Capture at the levels of H_i–N_i in monoclinic HfO₂", "what_changes": "the charge", "about": "These values are gathered from the members' own records, and the series may have further members that aren't given here. A pair of members is compared in the methods that have both. The methods disagree on it if two put it in opposite orders, each by more than any stated margin, and it's otherwise too close to tell if one is within that margin. Signs are counted likewise. A percentage is null where the mean size is within the margin. Agreement between methods doesn't show that they're right.", "quantities": [{"quantity": "the level above the valence band, in eV", "methods_and_checks": ["DFT, in supercells of 120 to 224 sites, with the screened hybrid HSE06, r²SCAN with 1/ε∞ of exact exchange (DD-r²SCAN), the middle-range hybrid HISS and plain r²SCAN. Each has its own band edges and its own curves, along the line between the two charges' minima. A small v is a vacancy. HSE06's levels passed their lab check, missing 55 measured ones, mostly in Si, Ge and GaN, by 0.13 eV on average (10% of the gap), while HISS's and r²SCAN's failed it. HSE06's differences within a host missed by 0.14 eV, nearly their own mean size, its only three in oxides were about 0.4 eV too shallow, and no gate oxide or silicon nitride was checked."], "members": [{"member": "(+3/+2)", "note": "Its own record has further notes.", "HSE06": 1.83, "DD-r²SCAN": 2.31, "HISS": 2.44, "r²SCAN": 1.01}, {"member": "(0/-1)", "note": "-1 is never the stable charge. Its own record has further notes.", "HSE06": 3.87, "DD-r²SCAN": 4.2, "HISS": 4.52, "r²SCAN": 2.89}, {"member": "(-1/-2)", "note": "-1 is never the stable charge. Its own record has further notes. The search for starts, in HSE06 or r²SCAN, met a state well under its own lowest H_i–N_i(-2), at this charge or another, in which the host had rearranged further or another defect had formed. That state wasn't taken as a start.", "HSE06": 2.85, "DD-r²SCAN": 3.34, "HISS": 3.42, "r²SCAN": 2.16}], "agreement": {"margin": 0.03, "all methods": {"on_each_member's_sign": {"agree": 3, "disagree": 0}, "on_each_pair's_order": {"agree": 3, "disagree": 0}}, "DD-r²SCAN against HSE06": {"on_each_member's_sign": {"agree": 3, "disagree": 0}, "on_each_pair's_order": {"agree": 3, "disagree": 0}, "mean_difference": 0.433, "mean_absolute_difference_as_percent_of_the_mean_size": 15.2, "mean_absolute_difference_in_changes_between_members_as_percent_of_their_mean_size": 7.8}, "HISS against HSE06": {"on_each_member's_sign": {"agree": 3, "disagree": 0}, "on_each_pair's_order": {"agree": 3, "disagree": 0}, "mean_difference": 0.61, "mean_absolute_difference_as_percent_of_the_mean_size": 21.4, "mean_absolute_difference_in_changes_between_members_as_percent_of_their_mean_size": 3.9}, "r²SCAN against HSE06": {"on_each_member's_sign": {"agree": 3, "disagree": 0}, "on_each_pair's_order": {"agree": 3, "disagree": 0}, "mean_difference": -0.83, "mean_absolute_difference_as_percent_of_the_mean_size": 29.1, "mean_absolute_difference_in_changes_between_members_as_percent_of_their_mean_size": 14.2}}}, {"quantity": "the mean of the two charges' relaxation energies, in eV", "methods_and_checks": ["DFT, in supercells of 120 to 224 sites, with the screened hybrid HSE06, r²SCAN with 1/ε∞ of exact exchange (DD-r²SCAN), the middle-range hybrid HISS and plain r²SCAN. Each has its own band edges and its own curves, along the line between the two charges' minima. A small v is a vacancy. These missed their lab check: 20 in HSE06, mostly in GaN, were too large by 0.17 eV on average (53% of their mean), as an offset and not a factor, though changes within a host were good to 28%."], "members": [{"member": "(+3/+2)", "note": "Its own record has further notes. r²SCAN's rests on an extended curve.", "HSE06": 1.94, "DD-r²SCAN": 2.01, "HISS": 2.06, "r²SCAN": 1.83}, {"member": "(0/-1)", "note": "-1 is never the stable charge. Its own record has further notes. HSE06's, DD-r²SCAN's, HISS's and r²SCAN's rest on an extended curve.", "HSE06": 3.2, "DD-r²SCAN": 3.38, "HISS": 3.66, "r²SCAN": 2.81}, {"member": "(-1/-2)", "note": "-1 is never the stable charge. Its own record has further notes.", "HSE06": 1.65, "DD-r²SCAN": 1.69, "HISS": 1.76, "r²SCAN": 1.5}], "agreement": {"margin": 0.03, "all methods": {"on_each_member's_sign": {"agree": 3, "disagree": 0}, "on_each_pair's_order": {"agree": 3, "disagree": 0}}, "DD-r²SCAN against HSE06": {"on_each_member's_sign": {"agree": 3, "disagree": 0}, "on_each_pair's_order": {"agree": 3, "disagree": 0}, "mean_difference": 0.0967, "mean_absolute_difference_as_percent_of_the_mean_size": 4.3, "mean_absolute_difference_in_changes_between_members_as_percent_of_their_mean_size": 9.0}, "HISS against HSE06": {"on_each_member's_sign": {"agree": 3, "disagree": 0}, "on_each_pair's_order": {"agree": 3, "disagree": 0}, "mean_absolute_difference_as_percent_of_the_mean_size": 10.2, "mean_absolute_difference_in_changes_between_members_as_percent_of_their_mean_size": 22.6}, "r²SCAN against HSE06": {"on_each_member's_sign": {"agree": 3, "disagree": 0}, "on_each_pair's_order": {"agree": 3, "disagree": 0}, "mean_difference": -0.217, "mean_absolute_difference_as_percent_of_the_mean_size": 9.6, "mean_absolute_difference_in_changes_between_members_as_percent_of_their_mean_size": 18.1}}}, {"quantity": "the classical barrier to capturing an electron, in eV, where the level is in the gap and the curves give one under 2.5", "methods_and_checks": ["DFT, in supercells of 120 to 224 sites, with the screened hybrid HSE06, r²SCAN with 1/ε∞ of exact exchange (DD-r²SCAN), the middle-range hybrid HISS and plain r²SCAN. Each has its own band edges and its own curves, along the line between the two charges' minima. A small v is a vacancy. These missed their lab check: half of 16 in HSE06 were 0.12 to 2.3 eV where the measured activation energy is under 0.09, so a high one doesn't show that the real capture is slow."], "members": [{"member": "(+3/+2)", "note": "Its own record has further notes. HSE06's is not found, as the level stops moving."}, {"member": "(0/-1)", "note": "-1 is never the stable charge. Its own record has further notes. HSE06's, DD-r²SCAN's, HISS's and r²SCAN's rest on an extended curve."}, {"member": "(-1/-2)", "note": "-1 is never the stable charge. Its own record has further notes."}]}, {"quantity": "the classical barrier to capturing a hole, in eV, where the level is in the gap and the curves give one under 2.5", "methods_and_checks": ["DFT, in supercells of 120 to 224 sites, with the screened hybrid HSE06, r²SCAN with 1/ε∞ of exact exchange (DD-r²SCAN), the middle-range hybrid HISS and plain r²SCAN. Each has its own band edges and its own curves, along the line between the two charges' minima. A small v is a vacancy. These missed their lab check: half of 16 in HSE06 were 0.12 to 2.3 eV where the measured activation energy is under 0.09, so a high one doesn't show that the real capture is slow."], "members": [{"member": "(+3/+2)", "note": "Its own record has further notes. r²SCAN's rests on an extended curve.", "HSE06": 0.0, "DD-r²SCAN": 0.03, "HISS": 0.03, "r²SCAN": 0.09}, {"member": "(0/-1)", "note": "-1 is never the stable charge. Its own record has further notes.", "r²SCAN": 0.05}, {"member": "(-1/-2)", "note": "-1 is never the stable charge. Its own record has further notes. HSE06's, DD-r²SCAN's, HISS's and r²SCAN's rest on an extended curve."}]}]}